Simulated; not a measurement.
{"formula": "KGaI4", "space_group": "P2_1/c", "property": "effective masses", "method": {"name": "r²SCAN+rVV10 without spin–orbit coupling or phonons, as the bare bands' conductivity masses, averaged over each edge's carriers at 300 K", "program": "The DFT code and BoltzTraP2 26.3.1", "known_error": "In our tests against HSE06 with spin–orbit coupling, r²SCAN's mean masses were 8% off for the electrons of 12 semiconductors and 13% off for the holes of nine, which were mostly too light."}, "notes": ["A carrier's mass is the harmonic mean over directions.", "The distance to the next band is the least at one k-point, among the states within 0.1 eV of the edge.", "Spin–orbit coupling on its heavy atoms can change the masses markedly.", "Coordinates of k are in the reciprocal axes of the conventional cell.", "The remaining notes are on the crystal's structure and ground state.", "The gap of a halide in r²SCAN+rVV10 is typically 25 to 35% too narrow, by our tests.", "With spin–orbit coupling a gap in r²SCAN+rVV10 is usually too narrow, so it needn't be nearer the real one than the gap without."], "caution": "The crystal's structure or ground state is in some doubt; see the notes after the results.", "values": {"electron_mass_mₑ": 1.6, "electron_masses_by_direction_mₑ": {"at 7° from c": 0.66, "along b": 4.2, "at 7° from the normal to the bc plane": 6.3}, "electron_density_of_states_mass_mₑ": 2.2, "effective_density_of_conduction_states_at_300_K_per_cm3": 8e+19, "conduction_bottom_at": "zone-boundary point k = (0.5, 0, 0)", "distance_to_the_next_conduction_band_eV": 0.03, "hole_mass_mₑ": 1.7, "hole_masses_by_direction_mₑ": {"at 2° from [101]": 1.0, "at 24° from a": 2.6, "along b": 2.8}, "hole_density_of_states_mass_mₑ": 1.6, "effective_density_of_valence_states_at_300_K_per_cm3": 5.3e+19, "valence_top_at": "Γ", "distance_to_the_next_valence_band_eV": 0.03}, "structure": {"cell": {"a": 8.053, "b": 7.803, "c": 16.067, "beta": 96.56}, "sites": [["K", "4e", 0.2403, -0.0055, 0.1419], ["Ga", "4e", 0.2578, 0.6393, 0.3613], ["I", "4e", 0.0798, 0.7335, 0.9689], ["I", "4e", 0.0758, 0.6026, 0.2202], ["I", "4e", 0.3626, 0.1567, 0.912], ["I", "4e", 0.4933, 0.6484, 0.8398]], "relaxed_in": "r²SCAN+rVV10", "starting_structure": "a measured one from the Crystallography Open Database"}, "ground_state": {"method": "r²SCAN+rVV10", "program": "dft", "energy_above_hull_meV_per_atom": 0, "magnetic_order": "none"}, "notes_on_the_results": {"notes": ["The remaining notes are on the crystal's structure and ground state.", "The ground state's band edges weren't searched for again with spin–orbit coupling, so its gap with that may be too wide."]}, "run_times": {"this_property": ["r²SCAN+rVV10 single point with band energies, 6 runs (24 atoms, 12 k-points): from 25 s (bands at 22 k-points) to 2.7 min (bands at 320 k-points) on 16 vCPUs (AMD EPYC), summing to 9.3 min.", "BoltzTraP2, band interpolation and Boltzmann transport (24 atoms, 12 bands, 436 irreducible k-points): 10 s on 4 vCPUs (AMD EPYC).", "Together these used 2.5 vCPU-hours."]}}